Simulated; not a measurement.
{"formula": "BaInIO6", "space_group": "P312", "property": "electric field gradients and quadrupole couplings", "method": {"name": "r²SCAN", "program": "dft", "known_error": "In our tests on 74 crystals, 83 quadrupole couplings of various elements lay typically 10% from the measured ones, and within 25% four times in five, though small ones can be far off."}, "notes": ["The gradients are for atoms at rest. Vzz is the tensor's principal value of largest size. A coupling is the size of eQVzz/h, for the isotope's tabulated quadrupole moment Q (Stone, IAEA, INDC(NDS)-0833, 2021).", "Spin–orbit coupling is left out, which can move the gradients at and beside In and I. In our tests it moved some heavy elements' by next to nothing, and Bi's in Bi₂Se₃ by over half.", "The remaining notes are on the crystal's structure and ground state.", "The gap in r²SCAN is typically 20 to 30% too narrow, by our tests."], "values": {"sites": {"Ba": {"Vzz_1e21_V_per_m2": -10.2, "asymmetry": 0.0, "isotope": "137Ba", "quadrupole_coupling_size_MHz": 58.3, "highest_NQR_line_MHz": 29.1}, "In": {"Vzz_1e21_V_per_m2": 7.55, "asymmetry": 0.0, "isotope": "115In", "quadrupole_coupling_size_MHz": 141, "highest_NQR_line_MHz": 23.5}, "I": {"Vzz_1e21_V_per_m2": 1.57, "asymmetry": 0.0, "Vzz_axis": "along c", "isotope": "127I", "quadrupole_coupling_size_MHz": 26.1, "highest_NQR_line_MHz": 7.83}, "O": {"Vzz_1e21_V_per_m2": 14.0, "asymmetry": 0.35, "isotope": "17O", "quadrupole_coupling_size_MHz": 8.64, "highest_NQR_line_MHz": 2.53}}}, "structure": {"cell": {"a": 5.441, "c": 5.679}, "sites": [["Ba", "1a", 0, 0, 0], ["In", "1d", "1/3", "2/3", 0.5], ["I", "1f", "2/3", "1/3", 0.5], ["O", "6l", 0.397, 0.0377, 0.6928]], "relaxed_in": "r²SCAN", "starting_structure": "a calculated one from the Alexandria database"}, "ground_state": {"method": "r²SCAN", "program": "dft", "energy_above_hull_meV_per_atom": 0, "magnetic_order": "none"}, "notes_on_the_results": {"notes": ["By Löwdin's projections, I's p orbital along the axis of Vzz holds 0.82 electrons, and the two across it 0.83 each on average. These counts move charge from anions to cations, so they compare only between sites with like neighbours, and to about 0.03 electron. In our tests an imbalance of under 0.2 electron followed the gradient poorly."]}, "run_times": {"this_property": ["r²SCAN single point with electric field gradients (9 atoms, 7×7×7 k-mesh): 31 s on 4 vCPUs (Intel Xeon).", "r²SCAN single point (9 atoms, 7×7×7 k-mesh): 18 s on 4 vCPUs (Intel Xeon).", "Together these used 3.3 vCPU-minutes."]}}